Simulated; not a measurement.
{"formula": "Nb2CoPt5", "space_group": "Amm2", "property": "Bader charges", "method": {"name": "r²SCAN, with Bader's analysis of the density", "program": "our DFT code", "known_error": "In our tests on over 100 crystals, our DFT code's and VASP's mean charges of an element differed by 0.01 e in the median, and by about 0.3 e at most, in perchlorates, where our DFT code's match a calculation with all the electrons."}, "notes": ["Sites are numbered by element in the order of the structure's list, and are given only where an element's atoms differ by 0.05 e or more.", "A Bader charge is not an oxidation state: in a salt it's usually smaller, and in an alloy it also counts how the atoms share the space.", "Our own script averages the atoms' charges, and gives any maximum of the density on a bond between two like atoms of a non-metal or metalloid to those atoms.", "Electrons between the atoms, as in an electride, count as an atom's unless the density has a maximum there.", "The values leave out spin–orbit coupling.", "The remaining notes are on the crystal's structure and ground state.", "r²SCAN puts the magnetic metals Cr, Fe and Co too low in energy beside many of their compounds, so one that has been made can seem unstable, most of all where that element is among its competing phases.", "r²SCAN can give a metal moments that are too large, or that the real one lacks, and can choose the wrong order."], "structure": {"cell": {"a": 4.586, "b": 5.526, "c": 9.615}, "sites": [["Nb", "2a", 0, 0, 0], ["Nb", "2b", 0.5, 0, 0.3341], ["Co", "2a", 0, 0, 0.5076], ["Pt", "2b", 0.5, 0, 0.8357], ["Pt", "4d", 0, 0.2437, 0.2542], ["Pt", "4e", 0.5, 0.2438, 0.5791]], "relaxed_in": "r²SCAN", "starting_structure": "a calculated one from the Open Quantum Materials Database"}, "values": {"mean_charges_e": {"Nb": 1.64, "Co": 0.28, "Pt": -0.71}, "charges_of_unlike_sites_e": {"Pt1": -0.57, "Pt2": -0.76, "Pt3": -0.74}, "mean_basin_volumes_Å3": {"Nb": 11.8, "Co": 11.3, "Pt": 17.4}}, "ground_state": {"method": "r²SCAN", "program": "our DFT code", "energy_above_hull_meV_per_atom": 33, "magnetic_order": "antiferromagnetic"}, "run_times": {"this_property": ["Our DFT code, r²SCAN single point with Bader charges (16 atoms, 360 k-points, spin-polarised): 2.4 min on 16 vCPUs (AMD EPYC)."]}}